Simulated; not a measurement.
{"formula": "Cs2NaTiOF5", "space_group": "I4mm", "property": "band gap", "method": {"name": "HSE06, without phonons or spin–orbit coupling, but for the values that name the coupling", "program": "dft"}, "notes": ["Coordinates of k are in the reciprocal axes of the conventional cell."], "values": {"band_gap_eV": 5.94, "gap_type": "direct", "valence_top_at": "zone-boundary point k = (0, 0, 1)", "conduction_bottom_at": "zone-boundary point k = (0, 0, 1)", "least_direct_gap_eV": 5.94, "band_gap_with_spin_orbit_eV": 5.92}, "structure": {"cell": {"a": 6.206, "c": 8.706}, "sites": [["Cs", "4b", 0, 0.5, 0], ["Na", "2a", 0, 0, 0.2505], ["Ti", "2a", 0, 0, 0.733], ["O", "2a", 0, 0, 0.5382], ["F", "2a", 0, 0, 0.9789], ["F", "8c", 0.2215, 0.2215, 0.7559]], "relaxed_in": "r²SCAN", "starting_structure": "a calculated one from the Open Quantum Materials Database"}, "ground_state": {"method": "r²SCAN", "program": "dft", "energy_above_hull_meV_per_atom": 0, "band_gap_eV": 4.45, "magnetic_order": "none"}, "notes_on_the_results": {"notes": ["The gap with spin–orbit coupling is HSE06's, less the 0.02 eV that the coupling takes from the gap in r²SCAN on this structure."], "on_the_method": {"known_error": "In our tests on 35 oxides of early transition metals to which it gave over 4 eV, HSE06's gap was always wider than the measured one, mostly an edge of absorption, by 1.0 eV on average."}}, "run_times": {"this_property": ["HSE06 single point with band energies (10 atoms, 3×3×3 k-mesh, bands at 4 k-points): 12 s on 16 vCPUs (AMD EPYC).", "r²SCAN+SOC single point with band energies (10 atoms, 75 k-points, with a search for the band edges over many further k-points): 14 s on 16 vCPUs (AMD EPYC).", "Together these used 6.9 vCPU-minutes.", "Of these, the runs added for a study of the band edges with spin–orbit coupling (methods run: r²SCAN+SOC) used 3.7 vCPU-minutes.", "A calculation may also rest on runs that weren't added for it."]}}